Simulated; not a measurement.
{"formula": "TiGeSi", "space_group": "Cmcm", "property": "shifts of the vibrations at Γ with pressure", "method": {"name": "harmonic modes at Γ, from force constants by perturbation theory in r²SCAN, in cells with 2% less and more volume, with the shape and atoms relaxed", "program": "The DFT code, with our own scripts for the modes and their slopes", "known_error": "In our only test on a metal, Sb, the slope was nearly twice the measured one, while in 14 insulators without moments, half of 62 measured slopes, all under 10 cm⁻¹ per GPa, were met within 0.4."}, "notes": ["A Grüneisen parameter is −d ln ν/d ln V, and a slope is that times the frequency over the bulk modulus, both at zero pressure and 0 K.", "In our tests, two codes' Grüneisen parameters differed by up to 0.15 for lines above 170 cm⁻¹, and mostly by up to 0.4 for those from 90 to 150, and none under 90 was compared. For a line near 90 cm⁻¹ that pressure softens fast, they were −5.9 and −4.4.", "In our tests on 20 non-magnetic metals in r²SCAN, 1.5 times the k-points along each axis changed the highest line's Grüneisen parameter by 3% or less in 18, and by 10 and 14% in the other two.", "The k-points can move a metal's low modes far: in our tests a denser mesh raised one by half in one metal, and made a large imaginary one real in another."], "caution": "Some of these results are doubtful; see the notes after them.", "values": {"highest_mode_slope_cm-1_per_GPa": 3.9, "highest_mode_gruneisen_parameter": 1.37, "least_gruneisen_parameter_of_modes_from_50_cm-1": 1.08, "modes": [{"frequency_cm-1": 117, "symmetry": "B1g", "allowed_in": "Raman", "gruneisen_parameter": 1.5, "slope_cm-1_per_GPa": 1.5, "kinetic_energy_and_motion": "Ge 77%, Ti 23%"}, {"frequency_cm-1": 152, "symmetry": "B2u", "allowed_in": "infrared", "gruneisen_parameter": 1.3, "slope_cm-1_per_GPa": 1.7, "kinetic_energy_and_motion": "Ge 51%, Ti 37%"}, {"frequency_cm-1": 167, "symmetry": "B3g", "allowed_in": "Raman", "gruneisen_parameter": 1.5, "slope_cm-1_per_GPa": 2.2, "kinetic_energy_and_motion": "Ge 51%, Ti 49%; stretches Ge–Ge"}, {"frequency_cm-1": 178, "symmetry": "B1u", "allowed_in": "infrared", "gruneisen_parameter": 1.41, "slope_cm-1_per_GPa": 2.1, "kinetic_energy_and_motion": "Si 72%, Ge 28%"}, {"frequency_cm-1": 179, "symmetry": "B3u", "allowed_in": "infrared", "gruneisen_parameter": 1.47, "slope_cm-1_per_GPa": 2.2, "kinetic_energy_and_motion": "Si 73%, Ge 27%"}, {"frequency_cm-1": 196, "symmetry": "Ag", "allowed_in": "Raman", "gruneisen_parameter": 1.36, "slope_cm-1_per_GPa": 2.2, "kinetic_energy_and_motion": "Ge 100%; stretches Ge–Ge"}, {"frequency_cm-1": 277, "symmetry": "Ag", "allowed_in": "Raman", "gruneisen_parameter": 1.66, "slope_cm-1_per_GPa": 3.9, "kinetic_energy_and_motion": "Ti 93%"}, {"frequency_cm-1": 289, "symmetry": "B1g", "allowed_in": "Raman", "gruneisen_parameter": 1.45, "slope_cm-1_per_GPa": 3.5, "kinetic_energy_and_motion": "Ti 72%, Ge 23%"}, {"frequency_cm-1": 289, "symmetry": "Ag", "allowed_in": "Raman", "gruneisen_parameter": 1.08, "slope_cm-1_per_GPa": 2.6, "kinetic_energy_and_motion": "Si 93%"}, {"frequency_cm-1": 303, "symmetry": "B3u", "allowed_in": "infrared", "gruneisen_parameter": 1.93, "slope_cm-1_per_GPa": 4.9, "kinetic_energy_and_motion": "Ti 68%, Ge 24%"}, {"frequency_cm-1": 306, "symmetry": "B1u", "allowed_in": "infrared", "gruneisen_parameter": 1.51, "slope_cm-1_per_GPa": 3.9, "kinetic_energy_and_motion": "Ti 68%, Ge 24%"}, {"frequency_cm-1": 311, "symmetry": "B3g", "allowed_in": "Raman", "gruneisen_parameter": 1.69, "slope_cm-1_per_GPa": 4.4, "kinetic_energy_and_motion": "Ti 51%, Ge 49%"}, {"frequency_cm-1": 325, "symmetry": "B1g", "allowed_in": "Raman", "gruneisen_parameter": 1.82, "slope_cm-1_per_GPa": 5.0, "kinetic_energy_and_motion": "Si 95%; stretches Si–Si"}, {"frequency_cm-1": 327, "symmetry": "B3g", "allowed_in": "Raman", "gruneisen_parameter": 1.61, "slope_cm-1_per_GPa": 4.4, "kinetic_energy_and_motion": "Si 100%; stretches Si–Si"}, {"frequency_cm-1": 340, "symmetry": "B2u", "allowed_in": "infrared", "gruneisen_parameter": 1.37, "slope_cm-1_per_GPa": 3.9, "kinetic_energy_and_motion": "Si 69%, Ti 30%"}], "bulk_modulus_GPa": 119, "percent_change_of_axes_for_1_percent_of_volume": {"a": 0.25, "b": 0.54, "c": 0.21}}, "structure": {"cell": {"a": 3.575, "b": 14.085, "c": 3.608}, "sites": [["Ti", "4c", 0, 0.1088, 0.25], ["Ge", "4c", 0, 0.4366, 0.25], ["Si", "4c", 0, 0.7499, 0.25]], "relaxed_in": "r²SCAN", "starting_structure": "a calculated one from the Alexandria database"}, "ground_state": {"method": "r²SCAN", "program": "dft", "energy_above_hull_meV_per_atom": 56, "magnetic_order": "none"}, "notes_on_the_results": {"notes": ["If it's really a metal, free electrons largely hide the infrared lines.", "A separate calculation of its harmonic spectrum, by frozen waves, found no imaginary mode at its own wavevectors."]}, "run_times": {"this_property": ["r²SCAN relaxation in a fixed cell, 6 runs (6 atoms, 1,080 k-points): from 6 s to 20 s (both of those: 3 steps) on 16 vCPUs, summing to 62 s.", "r²SCAN DFPT Γ-point phonons with their ground state, 3 runs (6 atoms, 1,080 k-points): 6.2 to 8.5 min each on 16 vCPUs, summing to 22 min.", "Together these used 6.1 vCPU-hours."]}}